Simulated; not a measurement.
{"formula": "Mg2Ge", "space_group": "Fm-3m", "property": "the elastic constants, and the bulk, shear and Young's moduli", "method": {"name": "small strains, starting from the crystal as relaxed in SCAN", "program": "VASP 6.6.1", "run_in": "SCAN", "as_run": ["VASP strained the relaxed crystal, in SCAN."], "in_general": "The cell is strained slightly along each independent direction, its atoms are relaxed, and the elastic constants are read from the stresses, in the ground state's own method and magnetic order. The moduli are Hill's means for a dense polycrystal at 0 K. They say how a perfect crystal gives at first, and nothing of when it yields or breaks. Our DFT code, VASP or ABINIT gives the forces and stresses, and our own scripts fit the constants to them. Outside our DFT code they also relax the atoms, and they correct VASP's stress for its cutoff."}, "notes": ["VASP strained the relaxed crystal, in SCAN."], "values": {"bulk_modulus_in_GPa": 57, "shear_modulus_in_GPa": 50, "Young's_modulus_in_GPa": 116}, "structure": {"cell": {"a": 6.342}, "sites": [["Mg", "8c", 0.25, 0.25, 0.25], ["Ge", "4a", 0, 0, 0]], "relaxed_in": "SCAN", "starting_structure": "a measured one from the Crystallography Open Database"}, "notes_on_the_results": {"notes": ["Elastic constants in GPa (atoms relaxed under strains of about 1%): C₁₁ = 125, C₁₂ = 22.8, C₄₄ = 49.5.", "A polycrystal, by Hill's mean: bulk modulus 57.0 GPa, shear modulus 50.2 GPa, Young's modulus 116 GPa, Poisson's ratio 0.16."]}, "run_times": {"this_calculation": ["The learned potential PET-OMat, finite-difference Hessian to precondition DFT's relaxation, 2 runs (3 atoms): 9 to 10 s each on 4 vCPUs (Intel Xeon).", "VASP, SCAN relaxation in a fixed cell for the elastic constants, 2 runs (3 atoms, 9×9×9 k-mesh, 2 steps): 80 to 93 s each on 16 vCPUs (Intel Xeon).", "Together these used 47 vCPU-minutes."]}}